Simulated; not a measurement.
{"formula": "AlSb", "space_group": "F-43m", "property": "a dopant's or impurity's charge states, levels and formation energy", "of": {"defect": "Ca on Al's site"}, "series": ["Guests on Al's site in AlSb (F-43m)", "Ca on Al's site in different crystals"], "results": {"r²SCAN+rVV10": {"method": {"name": "r²SCAN+rVV10 supercell at one k-point, searched from several starting structures in PBEsol, corrected for its size, and set against HSE06's band edges, with the energies of the states that are stable or nearly so from a larger supercell of 128 atoms at four k-points", "program": "VASP 6.6.1 for the supercells and the alignment of the band edges, and our DFT code for the host's permittivities, gap in HSE06 and competing phases, with our own scripts for the search, the relaxations and the size correction", "known_error": "As it's run here, 23 levels of single acceptors were 0.20 eV from measured ones on average, or 48% of their mean depth, and mostly too deep. It gave no value for 1 more, which may be the harder ones. The tests of the method as it's run here weren't blind: the calculation, and our rules for which values count, were refined after results on those cases had been seen, though nothing was fitted to them. With earlier builds and no larger supercell, a blind test missed our pass mark on 15 acceptors, whose depths were 0.20 eV from measured ones on average (75% of the mean depth), and mostly too large. Formation energies were checked only for 8 interstitial 3d metals in Si, and were 0.43 eV (16%) from measured ones on average, and mostly too low.", "formation_energies": "They are VASP's, all lowered by 0.01 eV, which is our DFT code's difference from it on single points at a charge of −1, each with its own elements. That is because VASP's PAW files here are lighter."}, "values": {"host_band_gap_in_HSE06_eV": 1.76, "stable_charges": [1, 0, -1], "transition_levels": [{"charges": "+1/0", "above_valence_band_eV": 0.1, "below_conduction_band_eV": 1.65}, {"charges": "0/-1", "above_valence_band_eV": 0.39, "below_conduction_band_eV": 1.37}], "formation_energy_with_fermi_level_at_valence_band_top_eV": {"+1": 2.2, "0": 2.31, "-1": 2.69}, "formation_energy_with_fermi_level_in_mid_gap_eV": 1.82, "growth_for_these_energies": {"favours_the_defect": "most", "chemical_potentials_from_elements_at_0_K_eV": {"Ca": -2.25, "Al": -0.48}, "in_equilibrium_with": ["elemental Sb", "solid Ca₅Al₂Sb₆ from the Materials Project"]}, "unpaired_electrons": {"+1": 0, "0": 1, "-1": 0}}, "bader_charges": {"method": "Bader's partition of r²SCAN+rVV10's density in our DFT code, on VASP's structures and spins, in units of e. They are usually much smaller than formal charges.", "by_the_cell's_charge": {"+1": {"guest": 1.4, "atom_that_it_replaces": 1.84, "nearest_neighbours": [{"element": "Sb", "count": 4, "mean_charge": -1.64, "in_the_perfect_crystal": -1.84}]}, "0": {"guest": 1.38, "atom_that_it_replaces": 1.84, "nearest_neighbours": [{"element": "Sb", "count": 4, "mean_charge": -1.75, "in_the_perfect_crystal": -1.84}]}, "−1": {"guest": 1.37, "atom_that_it_replaces": 1.84, "nearest_neighbours": [{"element": "Sb", "count": 4, "mean_charge": -1.87, "in_the_perfect_crystal": -1.84}]}}}, "second_code": {"method": "Our DFT code repeated the stable states in r²SCAN+rVV10 as single points on VASP's structures and spins, with its own PAW files and its own energies of the elements. It then searched each for a lower electronic state, with the spin free and the atoms held. The structures, the band edges, any change in a larger supercell and any hydrogen-like estimate are taken from the first calculation, so those aren't checked.", "levels_above_valence_band": {"(+1/0)": {"VASP_eV": 0.1, "dft_eV": 0.09, "difference_as_percent_of_the_gap": -1.1}, "(0/−1)": {"VASP_eV": 0.39, "dft_eV": 0.37, "difference_as_percent_of_the_gap": -1.2}}, "formation_energy_from_the_elements_in_mid_gap": {"VASP_eV": 0.06, "dft_eV": 0.05}, "search_by_charge": {"+1": "It found no state more than 0.05 eV lower.", "0": "It found no state more than 0.05 eV lower.", "−1": "It found no state more than 0.05 eV lower."}}}, "HSE06": {"method": {"name": "HSE06 supercell at one k-point, with the atoms relaxed from where r²SCAN+rVV10 left them after a search in PBEsol, and corrected for its size, with r²SCAN+rVV10's changes of energy in a larger supercell of 128 atoms at four k-points", "program": "Our DFT code, after the semilocal runs in VASP 6.6.1, with our own scripts for the search, the relaxations and the size correction", "known_error": "As it's run here, 22 levels of single acceptors were 0.12 eV from measured ones on average, or 29% of their mean depth. It gave no value for 2 more, which may be the harder ones. The tests of the method as it's run here weren't blind: the calculation, and our rules for which values count, were refined after results on those cases had been seen, though nothing was fitted to them."}, "values": {"host_band_gap_eV": 1.76, "stable_charges": [0, -1], "transition_levels": [{"charges": "0/-1", "above_valence_band_eV": 0.13, "below_conduction_band_eV": 1.62}]}}, "DD-RSH-CAM": {"method": {"name": "DD-RSH-CAM supercell at one k-point, with the atoms relaxed from where r²SCAN+rVV10 left them after a search in PBEsol, and corrected for its size, with r²SCAN+rVV10's changes of energy in a larger supercell of 128 atoms at four k-points", "program": "Our DFT code, after the semilocal runs in VASP 6.6.1, with our own scripts for the search, the relaxations and the size correction", "known_error": "As it's run here, 20 levels of single acceptors were 0.53 eV from measured ones on average, or 122% of their mean depth, and mostly too deep. We count that as a miss. It gave no value for 4 more, which may be the harder ones. The tests of the method as it's run here weren't blind: the calculation, and our rules for which values count, were refined after results on those cases had been seen, though nothing was fitted to them."}, "values": {"host_band_gap_eV": 1.79, "stable_charges": [1, 0, -1], "transition_levels": [{"charges": "+1/0", "above_valence_band_eV": 0.03, "below_conduction_band_eV": 1.76}, {"charges": "0/-1", "above_valence_band_eV": 0.23, "below_conduction_band_eV": 1.56}], "capture_of_a_carrier": {"check_of_the_relaxation_energy": {"method": "r²SCAN+rVV10 in VASP, on its own structures, corrected for each cell's size", "in_the_first_supercell_at_one_k_point_eV": 0.3, "in_128_atoms_with_four_k_points_eV": 0.15, "note": "If the defect's level is nearly degenerate, those four can hide a real Jahn–Teller distortion, and that cell's value may itself be too low."}, "doubt": "In r²SCAN+rVV10 a larger supercell with four k-points makes the relaxation energy 50% lower. If the defect's level is nearly degenerate, those four can hide a real Jahn–Teller distortion, and that cell's value may itself be too low. Neither cell's value is known to be right. This capture's own is the first cell's, so it and the distance, Huang–Rhys factor, barrier and emission that go with it can't be trusted. The zero-phonon line doesn't depend on it.", "charge_before": 0, "captures": "electron", "zero_phonon_line_eV": 1.56, "relaxation_energy_eV": 0.32, "mean_phonon_energy_meV": 19, "huang_rhys_factor": null, "classical_barrier_to_nonradiative_capture_eV": null, "emission_peak_if_radiative_eV": null, "emission_width_at_300_K_eV": null}}}}, "formation_energy_from_the_elements_in_mid_gap": {"about": "The guest comes from its element at 0 K, and any atom that it replaces returns to its own, so no compound limits their chemical potentials. The Fermi level is in the middle of HSE06's gap, and each method has its own lowest charge there. The elements have r²SCAN's structures and magnetic orders in each method, but for weak moments and moves worth under 0.05 eV, and any change that r²SCAN found in a larger supercell is added in each. Unless it's noted otherwise, the r²SCAN and rev-vdW-DF2 values are VASP's, shifted by our DFT code's difference from it on single points in r²SCAN. The HSE06 value comes from the same code and supercells as its levels, with no dispersion forces. The rev-vdW-DF2 value comes from single points in VASP on r²SCAN's structures and spins, at each charge within 0.5 eV of the lowest in r²SCAN. HSE06's and rev-vdW-DF2's formation energies haven't been checked against measurements.", "r²SCAN+rVV10": {"program": "VASP, shifted towards our DFT code", "charge": -1, "energy_eV": 0.05}, "HSE06": {"program": "our DFT code", "charge": -1, "energy_eV": 0.15, "by_charge_with_fermi_level_at_valence_band_top_eV": {"0": 0.9, "−1": 1.03}}, "rev-vdW-DF2": {"program": "VASP, shifted towards our DFT code", "charge": -1, "energy_eV": 0.13}, "agreement": {"on_the_sign": "too near zero to tell", "spread_eV": 0.1, "spread_as_percent_of_the_mean_size": 91}}, "explaining_quantities": {"about": "These are for the first supercell, and the charges that came out stable, except those whose energy is only an estimate. Each functional relaxes from the last one's structure, and stops once it's predicted to gain under 8 meV more (16 in r²SCAN, after its first step), so distances may be a few hundredths of an Å off its own minimum, or still the last one's. One k-point can split bonds that should be equal, by as much as 6% for a soft centre in a narrow gap, and so a splitting of that size doesn't show a real distortion. A guest's move off its site may be false too. Orbitals are Kohn–Sham ones at the supercell's one k-point, which misses the band edges, and count from that functional's own valence-band top with no correction for the cell's charge, so they aren't transition levels. The nearest atoms needn't all be bonded.", "host_band_edges_on_r²SCAN+rVV10's_structure_with_the_mean_potentials_aligned": {"r²SCAN+rVV10": {"valence_band_top_eV": 0.0, "conduction_band_bottom_eV": 1.42}, "HSE06": {"valence_band_top_eV": -0.26, "conduction_band_bottom_eV": 1.49}}, "host_static_permittivity_in_r²SCAN_principal_values": [11.5, 11.5, 11.5], "r²SCAN+rVV10": {"moments_and_shares": "within VASP's atomic spheres", "nearest_atoms_of_the_replaced_atom_Å": {"Sb": [2.67, 2.67, 2.67, 2.67]}, "by_charge": {"+1": {"nearest_atoms_Å": {"Sb": [3.02, 3.02, 3.16, 3.16, 3.71, 3.73], "Al": [3.72, 3.73, 3.75, 3.75]}, "guest_off_its_site_Å": 1.27, "largest_move_of_a_host_atom_Å": 0.83, "the_cell's_moment_μB": 0, "highest_filled_orbital": {"eV": -0.21, "percent_on_the_guest": 0}, "lowest_empty_orbital": {"eV": 0.65, "percent_on_the_guest": 4}}, "0": {"nearest_atoms_Å": {"Sb": [2.93, 2.93, 3.06, 3.09]}, "guest_off_its_site_Å": 0.99, "largest_move_of_a_host_atom_Å": 0.69, "the_cell's_moment_μB": 1, "moment_on_the_guest_μB": 0.03, "highest_filled_orbital": {"eV": 0.24, "percent_on_the_guest": 5}, "lowest_empty_orbital": {"eV": 0.62, "percent_on_the_guest": 7}}, "-1": {"nearest_atoms_Å": {"Sb": [2.88, 2.88, 2.9, 3.1]}, "guest_off_its_site_Å": 0.75, "largest_move_of_a_host_atom_Å": 0.4, "the_cell's_moment_μB": 0, "highest_filled_orbital": {"eV": 0.23, "percent_on_the_guest": 9}, "lowest_empty_orbital": {"eV": 1.75, "percent_on_the_guest": 2}}}}, "HSE06": {"moments_and_shares": "Hirshfeld's and Voronoi's, in our DFT code", "nearest_atoms_of_the_replaced_atom_Å": {"Sb": [2.67, 2.67, 2.67, 2.67]}, "by_charge": {"0": {"nearest_atoms_Å": {"Sb": [2.94, 2.94, 3.02, 3.04]}, "guest_off_its_site_Å": 0.81, "largest_move_of_a_host_atom_Å": 0.65, "the_cell's_moment_μB": 1, "moment_on_the_guest_μB": 0.09, "highest_filled_orbital": {"eV": 0.14, "percent_on_the_guest": 6}, "lowest_empty_orbital": {"eV": 0.78, "percent_on_the_guest": 9}}, "-1": {"nearest_atoms_Å": {"Sb": [2.88, 2.88, 2.91, 2.96]}, "guest_off_its_site_Å": 0.21, "largest_move_of_a_host_atom_Å": 0.3, "the_cell's_moment_μB": 0, "highest_filled_orbital": {"eV": 0.07, "percent_on_the_guest": 7}, "lowest_empty_orbital": {"eV": 2.1, "percent_on_the_guest": 1}}}}, "DD-RSH-CAM": {"moments_and_shares": "Hirshfeld's and Voronoi's, in our DFT code", "nearest_atoms_of_the_replaced_atom_Å": {"Sb": [2.67, 2.67, 2.67, 2.67]}, "by_charge": {"+1": {"nearest_atoms_Å": {"Sb": [3.04, 3.04, 3.13, 3.14, 3.75, 3.76], "Al": [3.73, 3.73, 3.75, 3.76]}, "guest_off_its_site_Å": 1.24, "largest_move_of_a_host_atom_Å": 0.85, "the_cell's_moment_μB": 0, "highest_filled_orbital": {"eV": -0.24, "percent_on_the_guest": 1}, "lowest_empty_orbital": {"eV": 1.04, "percent_on_the_guest": 8}}, "0": {"nearest_atoms_Å": {"Sb": [2.94, 2.95, 3.04, 3.05]}, "guest_off_its_site_Å": 0.88, "largest_move_of_a_host_atom_Å": 0.71, "the_cell's_moment_μB": 1, "moment_on_the_guest_μB": 0.09, "highest_filled_orbital": {"eV": 0.18, "percent_on_the_guest": 7}, "lowest_empty_orbital": {"eV": 0.93, "percent_on_the_guest": 9}}, "-1": {"nearest_atoms_Å": {"Sb": [2.89, 2.89, 2.92, 2.96]}, "guest_off_its_site_Å": 0.29, "largest_move_of_a_host_atom_Å": 0.34, "the_cell's_moment_μB": 0, "highest_filled_orbital": {"eV": 0.11, "percent_on_the_guest": 8}, "lowest_empty_orbital": {"eV": 2.13, "percent_on_the_guest": 1}}}}}, "structure": {"host": {"relaxed_in": "r²SCAN+rVV10", "relaxed_by": "our DFT code", "cell": {"a": 6.158}, "sites": [["Al", "4a", 0, 0, 0], ["Sb", "4c", 0.25, 0.25, 0.25]], "starting_structure": "a measured one from the Crystallography Open Database"}, "defect_in_r²SCAN+rVV10": {"supercell_vectors_Å": [[9.237, 0.0, -9.237], [0.0, 9.237, -9.237], [9.237, 9.237, 0.0]], "the_16_nearest_atoms_from_the_guest_by_charge_Å": {"+1": [["Sb", -2.09, -0.44, 2.13], ["Sb", 2.13, -0.45, -2.1], ["Sb", -1.36, 2.51, -1.36], ["Sb", 1.38, 2.49, 1.38], ["Sb", -1.44, -3.1, -1.44], ["Al", -3.25, -1.8, 0.12], ["Sb", 1.47, -3.09, 1.48], ["Al", 0.12, -1.81, -3.26], ["Al", -0.08, -1.79, 3.29], ["Al", 3.29, -1.79, -0.08], ["Al", -3.03, 1.3, -3.03], ["Al", 3.06, 1.3, 3.06], ["Al", 0.02, -4.8, 0.03], ["Sb", -1.51, -0.24, -4.64], ["Sb", -4.64, -0.23, -1.51], ["Al", 3.29, 1.6, -3.24]], "0": [["Sb", -1.96, -0.8, 2.02], ["Sb", 2.02, -0.81, -1.96], ["Sb", -1.4, 2.34, -1.39], ["Sb", 1.44, 2.32, 1.44], ["Al", 0.08, -2.13, -3.19], ["Al", -3.19, -2.13, 0.08], ["Al", 3.25, -2.12, -0.01], ["Al", -0.02, -2.12, 3.25], ["Sb", -1.47, -3.5, -1.46], ["Sb", 1.53, -3.49, 1.54], ["Al", -3.03, 1.04, -3.02], ["Al", 3.07, 1.03, 3.08], ["Al", 3.21, 1.18, -3.14], ["Al", -3.15, 1.18, 3.21], ["Sb", -1.5, -0.52, -4.6], ["Sb", -4.61, -0.52, -1.5]], "-1": [["Sb", -1.33, -1.27, 2.22], ["Sb", 2.22, -1.26, -1.33], ["Sb", -1.29, 2.24, -1.31], ["Sb", 1.76, 1.85, 1.74], ["Al", -2.73, -2.66, 0.48], ["Al", 0.5, -2.66, -2.74], ["Al", -2.71, 0.56, -2.73], ["Sb", -1.09, -4.09, -1.11], ["Sb", -4.16, -1.04, -1.12], ["Sb", -1.1, -1.04, -4.17], ["Al", 0.42, -2.65, 3.54], ["Al", 3.56, -2.65, 0.41], ["Al", -2.7, 0.48, 3.54], ["Al", 3.55, 0.48, -2.71], ["Al", -2.69, 3.6, 0.41], ["Al", 0.42, 3.59, -2.7]]}}}, "notes": {"on all the methods": ["Charges from +1 to −1 were calculated, in a supercell of 54 atoms whose images lie 13.1 Å apart. There, at one mean-value k-point, away from Γ, VASP relaxed 43 defect structures with PBEsol, and then, with r²SCAN+rVV10, the best at each charge that the defect held. A relaxation stops, often at its first step in the second functional, once it is predicted to gain under 4 meV more in the first or 8 meV in the second (16 after its first step), and that gain is counted. One that runs out of steps may have up to 50 meV left. The size correction (after Kumagai and Oba) uses a static permittivity of 11.5. Of the structures in PBEsol, 28 began from random distortions, at charges of +1, 0 and −1. Where PBEsol left other forms near the best there, the lowest few were relaxed in r²SCAN+rVV10 too. Last, four in PBEsol began from the best structure of a nearby charge. That stage found no clearly lower state that is counted. Since the first supercell's size can decide between close structures, five more of them, at charges of 0 and −1, were relaxed in r²SCAN+rVV10 in a larger one too. No clearly lower state came of that.", "At a charge of +1 the larger supercell changed the energy by far more than is usual, so the two cells may have relaxed to different structures, and the energies and levels there are less sure.", "Only the nearest neighbours are listed, so longer bonds may be left out.", "Every value leaves out spin–orbit coupling, which in r²SCAN+rVV10 narrows the host's gap by 0.21 eV (14%).", "The host was relaxed with its symmetry kept. On a coarser k-mesh that both codes took, VASP's gap with the supercell's PAW files differs from our DFT code's in HSE06 by +0.052 eV (+3.0%), and in DD-RSH-CAM by +0.204 eV (+11.4%). The conduction-band bottom is set by our DFT code's gap, so depths below it from VASP's cells would change by as much against VASP's own.", "DD-RSH-CAM's share of exact exchange comes from the electronic permittivity in r²SCAN, and wasn't made self-consistent. Fitted to the screening in the random-phase approximation on r²SCAN's bands, its inverse range is 1.14 Å⁻¹.", "The search can still miss a lower structure. In 91 settled defects of a random sample, twelve further random starting structures at each charge that they held lowered the least energy at some Fermi level by over 0.1 eV in 11, in r²SCAN's first supercell. The median of those falls was 0.4 eV (17% of the gap), and the largest 1.9 eV. Counting unstable charges too, 27 of 424 states fell by over 0.1 eV. This record's values include no such further random structures.", "To scale any error here, 0.1 eV is 5.7% of this crystal's gap in HSE06. The tests and other runs of ours that the methods' notes cite mostly used earlier builds of the programs."], "on r²SCAN+rVV10": ["Aligned by the mean electrostatic potential, HSE06's valence-band top lies 0.26 eV below r²SCAN+rVV10's, and its conduction-band bottom 0.07 eV above r²SCAN+rVV10's, whose gap is 1.42 eV with the supercell's settings. Unless it is said below, a deep level stays put while those edges move, so its depth changes by that edge's shift.", "With r²SCAN+rVV10, VASP also relaxed the states that are stable or nearly so in a larger supercell, of 128 atoms whose images lie 17.4 Å apart, and corrected them likewise. That changed their energies by +0.61 eV at +1, +0.19 eV at 0, +0.12 eV at 0 with the hole trapped and −0.18 eV at −1. In that cell they and the perfect crystal were last relaxed with four k-points in place of one, which by itself changed their energies by up to 0.25 eV, except that a state with a trapped or a widely spread carrier kept one, and takes that change from a state without it. The results include those changes, while the structures and the relaxation that follows a capture are the first cell's. Any other charge takes the change of the nearest one that was repeated without a trapped carrier. Counting from the valence-band top, the first cell alone gave (+1/0) at 0.52 eV; (0/−1) at 0.76 eV. A still larger cell might move (+1/0), (0/−1) and the formation energy by up to as much again, either way.", "At a charge of −1, it has 4 Sb at 2.88 to 3.10 Å, where Al had 4 Sb at 2.67 Å, and lies 0.7 Å off the site. At a charge of 0, with one unpaired electron and 61% of the atoms' spin on three Sb, it has 4 Sb at 2.93 to 3.09 Å, where Al had 4 Sb at 2.67 Å, and lies 1.0 Å off the site. At a charge of +1, it has 4 Sb at 3.02 to 3.16 Å, where Al had 4 Sb at 2.67 Å, and lies 1.3 Å off the site, and 2 Sb atoms have moved 0.8 Å away from the defect's site.", "The atoms then move, by 10.3 amu^½ Å in mass-weighted distance, and give 0.30 eV to phonons. By the forces that set off that motion, the phonons' mean energy is 20 meV. Any error in HSE06's gap passes into these energies. In our tests of an earlier version of this method in GaN, emission peaks were 0.15 to 0.9 eV too low, or 4 to 26% of its gap. In r²SCAN+rVV10 a larger supercell with four k-points makes the relaxation energy 50% lower. If the defect's level is nearly degenerate, those four can hide a real Jahn–Teller distortion, and that cell's value may itself be too low. Neither cell's value is known to be right. This capture's own is the first cell's, so it and the distance, Huang–Rhys factor, barrier and emission that go with it can't be trusted. The zero-phonon line doesn't depend on it.", "These further numbers aren't settled. At a charge of 0 the search for a trapped hole found one that is bound by 0.70 eV, but only 25% of it lies on its leading atom. The distortion that traps the hole costs 0.23 eV, so that its light would peak at 0.83 eV.", "The level (+1/0) lies inside r²SCAN's own valence band, and would leave the gap if it moved with that edge to HSE06's. The level (+1/0) lies so near the valence-band top that the charge +1 may not be stable.", "The chemical potentials rest on energies at 0 K in r²SCAN+rVV10, by our DFT code, of the elements, the host and any competing phases, each relaxed within its symmetry and searched for lower magnetic states in small cells. Those phases were picked from lists of known and predicted crystals by earlier calculations and learned potentials' estimates, so one may have been missed. Unmeasured cells that seem to be only the host with a little of the guest weren't counted.", "This Ca has no valence electron left to give once the defect's charge is −1, so at +1 the further holes are on the host's atoms."], "on HSE06": ["Our DFT code then relaxed the perfect cell and four of the defect's structures in HSE06, on the same lattice but without dispersion forces. The perfect cell's atoms hardly moved. The valence-band top is the perfect cell's highest level, moved by HSE06's step from its k-point to the true top, and the gap of 1.8 eV is HSE06's by our DFT code.", "At each structure's end our DFT code searched for a lower electronic state, with the net spin free. The atoms were held in that search, so it can miss a state that is lower only once they have moved. For the states that count it found none more than 0.03 eV lower.", "With r²SCAN+rVV10, VASP also relaxed the states that are stable or nearly so in a larger supercell, of 128 atoms whose images lie 17.4 Å apart, and corrected them likewise. That changed their energies by +0.61 eV at +1, +0.19 eV at 0 and −0.18 eV at −1. In that cell they and the perfect crystal were last relaxed with four k-points in place of one, which by itself changed their energies by up to 0.25 eV, except that a state with a trapped or a widely spread carrier kept one, and takes that change from a state without it. HSE06 wasn't run in that cell, and its energies at those charges are given the same changes. A still larger cell might move a level by up to as much again, either way. Any other charge takes the change of the nearest one that was repeated without a trapped carrier. Where its own hole is spread and not trapped, that state takes the change of the one without it.", "As the Fermi level rises through the gap, the defect's charge goes from 0 to −1. (0/−1) lies 0.13 eV above the valence-band top and 1.62 eV below the conduction-band bottom. No positive state was found to be stable in the gap (though the crossing (+1/0) lies only 0.07 eV inside the valence band).", "Counting from the valence-band top, the study from r²SCAN+rVV10's energies, in the same gap, has (+1/0) at 0.10 eV; (0/−1) at 0.39 eV.", "At a charge of −1, it has 4 Sb at 2.88 to 2.96 Å, where Al had 4 Sb at 2.67 Å. At a charge of 0, with one unpaired electron and 59% of the atoms' spin on three Sb, it has 4 Sb at 2.94 to 3.04 Å, where Al had 4 Sb at 2.67 Å, and lies 0.8 Å off the site.", "The defect's own relaxation in HSE06 gained 0.02 eV at +1, 0.03 eV at 0 and 0.07 eV at −1."], "on DD-RSH-CAM": ["Our DFT code then relaxed the perfect cell and four of the defect's structures in DD-RSH-CAM, on the same lattice but without dispersion forces. The perfect cell's atoms hardly moved. The valence-band top is the perfect cell's highest level, moved by DD-RSH-CAM's step from its k-point to the true top, and the gap of 1.8 eV is DD-RSH-CAM's by our DFT code. DD-RSH-CAM's share of exact exchange falls from 100% at short range to 10% at long range, which is the inverse of the crystal's electronic permittivity, and is half way between at 0.4 Å.", "At each structure's end our DFT code searched for a lower electronic state, with the net spin free. The atoms were held in that search, so it can miss a state that is lower only once they have moved. For the states that count it found none more than 0.03 eV lower.", "With r²SCAN+rVV10, VASP also relaxed the states that are stable or nearly so in a larger supercell, of 128 atoms whose images lie 17.4 Å apart, and corrected them likewise. That changed their energies by +0.61 eV at +1, +0.19 eV at 0 and −0.18 eV at −1. In that cell they and the perfect crystal were last relaxed with four k-points in place of one, which by itself changed their energies by up to 0.25 eV, except that a state with a trapped or a widely spread carrier kept one, and takes that change from a state without it. DD-RSH-CAM wasn't run in that cell, and its energies at those charges are given the same changes. A still larger cell might move a level by up to as much again, either way. Any other charge takes the change of the nearest one that was repeated without a trapped carrier. Where its own hole is spread and not trapped, that state takes the change of the one without it.", "As the Fermi level rises through the gap, the defect's charge goes from +1 to 0, then −1. (+1/0) lies 0.03 eV above the valence-band top and 1.76 eV below the conduction-band bottom. (0/−1) lies 0.23 eV above the valence-band top and 1.56 eV below the conduction-band bottom.", "Counting from the valence-band top, the study from r²SCAN+rVV10's energies, in HSE06's gap of 1.8 eV, has (+1/0) at 0.10 eV; (0/−1) at 0.39 eV.", "At a charge of −1, it has 4 Sb at 2.89 to 2.96 Å, where Al had 4 Sb at 2.67 Å, and lies 0.3 Å off the site. At a charge of 0, with one unpaired electron and 58% of the atoms' spin on three Sb, it has 4 Sb at 2.94 to 3.05 Å, where Al had 4 Sb at 2.67 Å, and lies 0.9 Å off the site, and 2 Sb atoms have moved 0.6 to 0.7 Å away from the defect's site. At a charge of +1, it has 4 Sb at 3.04 to 3.14 Å, where Al had 4 Sb at 2.67 Å, and lies 1.2 Å off the site, and 2 Sb atoms have moved 0.8 Å away from the defect's site.", "The defect's own relaxation in DD-RSH-CAM gained 0.01 eV at +1, 0.01 eV at 0 and 0.05 eV at −1.", "At a charge of 0 the defect can capture an electron from the conduction-band bottom, which frees 1.56 eV. The atoms then move, by 10.3 amu^½ Å in mass-weighted distance, and give 0.32 eV to phonons. By the forces that set off that motion, the phonons' mean energy is 19 meV. Any error in DD-RSH-CAM's gap passes into these energies. This hybrid's light, as it's calculated here, wasn't checked against measurement. In r²SCAN+rVV10 a larger supercell with four k-points makes the relaxation energy 50% lower. If the defect's level is nearly degenerate, those four can hide a real Jahn–Teller distortion, and that cell's value may itself be too low. Neither cell's value is known to be right. This capture's own is the first cell's, so it and the distance, Huang–Rhys factor, barrier and emission that go with it can't be trusted. The zero-phonon line doesn't depend on it.", "The charge 0 is stable by only 0.10 eV, which is within this method's error, so it may not be stable at all. The level (+1/0) lies so near the valence-band top that the charge +1 may not be stable.", "This Ca has no valence electron left to give once the defect's charge is −1, so at +1 the further holes are on the host's atoms."]}, "run_times": ["HSE06 single point, with a search for lower states, in our DFT code (54 atoms): 125 s on 8 vCPUs (AMD EPYC).", "HSE06 relaxation, with a search for lower states, in our DFT code, 5 runs (54 atoms): 87 to 748 s each on 8 vCPUs (AMD EPYC, Intel Xeon).", "HSE06 band edges of the host in our DFT code (2 atoms): 5 s on 16 vCPUs (AMD EPYC).", "DD-RSH-CAM single point, with a search for lower states, in our DFT code, 2 runs (54 atoms): 105 to 146 s each on 8 vCPUs (AMD EPYC).", "DD-RSH-CAM relaxation, with a search for lower states, in our DFT code, 5 runs (54 atoms): 109 to 604 s each on 8 vCPUs (AMD EPYC).", "DD-RSH-CAM band edges of the host in our DFT code (2 atoms): 6 s on 16 vCPUs (AMD EPYC).", "HSE06 single point of a reference in our DFT code, 2 runs (1 atoms): 11 to 12 s each on 8 vCPUs (AMD EPYC).", "r²SCAN+rVV10 single point, with a search for lower states, in our DFT code, 4 runs (54 atoms): 56 to 92 s each on 8 vCPUs (AMD EPYC, Intel Xeon).", "r²SCAN+rVV10 single point of a reference in our DFT code, 2 runs (1 atoms): 3 to 4 s each on 8 vCPUs (AMD EPYC, Intel Xeon)."]}